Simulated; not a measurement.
{"formula": "BaCu3O4", "space_group": "Cmmm", "property": "magnetic ground state among collinear orders", "method": {"name": "r²SCAN", "program": "dft", "known_error": "On insulators without a U in our tests, it told rightly whether a magnet has a net moment or is an antiferromagnet in 124 of 135, missed measured ordered moments by 0.4 μB on average, and gave an order to 9 of 22 that really have none."}, "notes": ["The moments are spins alone, and a site's is that within a sphere whose radius is about 0.4 of its atom's shortest bond.", "A label such as Cu1 counts that element's sites, in the structure's order."], "caution": "Some of these results are doubtful; see the notes after them.", "structure": {"cell": {"a": 5.508, "b": 10.973, "c": 3.955}, "sites": [["Ba", "2a", 0, 0, 0], ["Cu", "2c", 0.5, 0, 0.5], ["Cu", "4j", 0, 0.2472, 0.5], ["O", "8q", 0.2425, 0.3721, 0.5]], "relaxed_in": "r²SCAN", "starting_structure": "a calculated one from the Materials Project"}, "values": {"magnetic_order": "antiferromagnetic", "kind_of_order_is_decided_in_this_method": true, "net_moment_μB_per_formula_unit": 0.0, "site_moments_μB": {"Cu1": [0.49, -0.49], "Cu2": [0.57, -0.57], "O": [0.08, -0.08]}, "list_of_orders": [{"order": "the ground state's order (spins opposed in none of the Cu2–Cu2 pairs at 2.75 Å, all of the Cu1–Cu2 pairs at 2.77 Å, all at 3.87 Å and all of the Cu1–Cu1 pairs at 3.96 Å)", "energy_meV_per_magnetic_atom": -1.1}, {"order": "spins opposed in all of the Cu2–Cu2 pairs at 2.75 Å, none of the Cu1–Cu2 pairs at 2.77 Å, all at 3.87 Å and all of the Cu1–Cu1 pairs at 3.96 Å", "energy_meV_per_magnetic_atom": -0.5}, {"order": "spins opposed in none of the Cu2–Cu2 pairs at 2.75 Å, all of the Cu1–Cu2 pairs at 2.77 Å, all at 3.87 Å and none of the Cu1–Cu1 pairs at 3.96 Å", "energy_meV_per_magnetic_atom": 0}]}, "ground_state": {"method": "r²SCAN", "program": "dft", "energy_above_hull_meV_per_atom": 11}, "notes_on_the_results": {"notes": ["By their coarse meshes of k-points, the list's energies can be several meV off.", "Learned potentials relaxed some other structures of this formula and put them higher, and DFT didn't calculate them, so one may still be lower.", "Spins are parallel out to 2.75 Å, and opposed in all of the Cu1–Cu2 pairs at 2.77 Å and in all at 3.87 Å. The pairs that O bridges at over 140° are Cu–O–Cu at 3.87 Å (176°), all opposed.", "This is the lowest state found from 15 collinear starts. The list's distances and energies, per Cu, are from rougher runs with fewer k-points, on the structure relaxed from parallel spins. With the full k-points, and relaxed only where that promised a gain, this state lies 1.1 meV per Cu below the state that parallel spins led to. Some spins of a parallel start turned over by themselves, so there is no relaxed parallel state to compare with. The list leaves out further states, from +0.7 up.", "Without a U, the gap in r²SCAN of a compound with moments on an open d shell can be several times too narrow."]}}